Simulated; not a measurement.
{"formula": "YbZnGaAl2", "space_group": "I4mm", "property": "orbital make-up of the electronic states", "method": {"name": "r²SCAN, with Löwdin's projections of the states", "program": "our DFT code", "known_error": "In our tests on 61 crystals, our DFT code and VASP agreed within 0.05 eV on a centre and 1 point on a share nine times in ten, but another choice of orbitals often changes a share by 10 to 60% of itself, and typically moves a centre by 0.1 eV, or by 0.3 for an early metal's d and 0.7 for a metal's p."}, "notes": ["Our DFT code projects the states on free atoms' orbitals, made orthogonal by Löwdin's method, and our own script averages over energy, so counts and shares are approximate.", "A shell's centre is the mean energy of the middle 80% of its filled states, over all its element's atoms, and its marks are the means around their 10% and 90% points. Its count includes its share of the bonds, so a formally empty shell has one too.", "In our tests against measurement (in arXiv:1505.05245 and arXiv:2007.11150), r²SCAN put the d states of Zn and Cd 1.6 to 3.2 eV too high.", "Energies are from the Fermi level, and states are counted down to −12 eV, or −17 for Yb 5d, Zn 3d, Ga 4s, Ga 4p and Al 3p. A shell may have gaps between its marks, so its centre is a mean and needn't be a level. Weight in a distant band can pull a mark far out, and the centre too.", "Densities of states are of both spins, and are converged to about 5%, except beside narrow peaks and in dips. Those at the Fermi level are averaged over about 0.1 eV, so beside a steep edge they take in its tail.", "The rest of the states lies in shells that aren't named, such as most elements' outer s, or in no orbital, as between the atoms. Most metals' empty p shells aren't projected on, so their neighbours' counts and shares take in part of that weight.", "The d shell of Yb is wide enough to take in part of the neighbours' states, so its weight in the filled states and at the Fermi level can be too high.", "These states are calculated without spin–orbit coupling, which would split Yb 4f.", "The remaining notes are on the crystal's structure and ground state.", "r²SCAN binds trivalent Yb too weakly, by about 0.6 eV for each Yb atom beyond its usual error, and divalent YbCl₂ by 0.4, in our tests against measurement. It also puts Yb's filled 4f levels too high, which narrows the gap of a compound of divalent Yb or closes it."], "values": {"filled_shells": {"Yb 5d": {"electrons_per_atom": 2.0, "centre_eV": -3.44, "lower_mark_eV": -8.4, "upper_mark_eV": -0.5}, "Yb 4f": {"electrons_per_atom": 13.8, "centre_eV": -0.34, "lower_mark_eV": -0.4, "upper_mark_eV": -0.3}, "Zn 3d": {"electrons_per_atom": 9.9, "centre_eV": -7.97, "lower_mark_eV": -8.1, "upper_mark_eV": -7.7}, "Ga 4s": {"electrons_per_atom": 1.0, "centre_eV": -7.16, "lower_mark_eV": -9.8, "upper_mark_eV": -3.0}, "Ga 4p": {"electrons_per_atom": 2.5, "centre_eV": -3.18, "lower_mark_eV": -6.9, "upper_mark_eV": -0.9}, "Al 3p": {"electrons_per_atom": 2.3, "centre_eV": -3.75, "lower_mark_eV": -8.3, "upper_mark_eV": -1.0}}, "states_at_the_fermi_level_per_eV_per_atom": 0.35, "mean_states_per_eV_per_atom_in_ranges_from_the_fermi_level": {"−1.5 to 0 eV": 2.12, "−0.3 to 0 eV": null, "0 to 0.3 eV": 0.25, "0 to 1.5 eV": 0.34}, "shares_at_the_fermi_level_percent": {"Yb 4f": 39, "Yb 5d": 21, "Al 3p": 19, "Ga 4p": 10, "Zn 3d": 1, "Ga 4s": 1, "the rest": 10}, "states_at_the_fermi_level_per_eV_per_atom_of_its_element": {"Yb 5d": 0.38, "Yb 4f": 0.68, "Zn 3d": 0.011, "Ga 4s": 0.01, "Ga 4p": 0.17, "Al 3p": 0.17}}, "structure": {"cell": {"a": 4.092, "c": 11.09}, "sites": [["Yb", "2a", 0, 0, 0], ["Zn", "2a", 0, 0, 0.3873], ["Ga", "2a", 0, 0, 0.6044], ["Al", "4b", 0, 0.5, 0.25]], "relaxed_in": "r²SCAN", "starting_structure": "a calculated one from the Open Quantum Materials Database"}, "ground_state": {"method": "r²SCAN", "program": "our DFT code", "energy_above_hull_meV_per_atom": 0, "magnetic_order": "none"}, "notes_on_the_results": {"notes": ["No value is given for the mean density of states from −0.3 to 0 eV, since the k-mesh may be too coarse for it.", "Within 1.5 eV of the Fermi level the density of states, per eV and atom and averaged over about 0.1 eV, is highest (12.71) at −0.35 eV. It stays above half of that from −0.42 to −0.23 eV. Within 1.5 eV of the Fermi level it is lowest (0.23) at +0.25 eV."]}, "run_times": {"this_property": ["Our DFT code, r²SCAN single point with density of states (5 atoms, 9×9×9 k-mesh, 17×17×17 k-mesh for the density of states): 37 s on 4 vCPUs (AMD EPYC)."]}}